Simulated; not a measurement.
{"series": "Groups on a site of Se, in monolayer PtSe₂", "what_changes": "what is put in", "about": "These values are gathered from the members' own records, and the series may have further members that aren't given here. A pair of members is compared in the methods that have both. The methods disagree on it if two put it in opposite orders, each by more than any stated margin, and it's otherwise too close to tell if one is within that margin. Signs are counted likewise. A percentage is null where the mean size is within the margin. Agreement between methods doesn't show that they're right.", "quantities": [{"quantity": "the neutral defect's formation energy, with every element from its own phase, in eV", "methods_and_checks": ["Plane-wave DFT, of single defects or pairs in free-standing monolayers, in cells of 72 to 252 sites at Γ, with no spin–orbit coupling. Each charge's lowest shape and spin was searched for, and charged cells are corrected to a lone defect. HSE06, r²SCAN+rVV10 and rev-vdW-DF2 are relaxed on their own lattices. The screened hybrid, whose exact exchange follows the sheet's screening, is a single point on HSE06's structure. X_Y is X on a site of Y, v a vacancy, ad an adatom and i an interstitial. The levels missed their lab check, by about 15% of the gap against 12 that were measured on substrates, and ordered those no better than chance. HSE06's type of doping was right in 24 of 26 cases. No formation energy was checked against a measurement."], "members": [{"member": "CH_Se", "HSE06": 3.36, "r²SCAN+rVV10": 3.1, "rev-vdW-DF2": 2.94}, {"member": "CH₂_Se", "HSE06": 2.38, "r²SCAN+rVV10": 2.29, "rev-vdW-DF2": 2.25}, {"member": "NH_Se", "HSE06": 1.6, "r²SCAN+rVV10": 1.27, "rev-vdW-DF2": 1.24}, {"member": "CH₃_Se", "HSE06": 1.97, "r²SCAN+rVV10": 1.91, "rev-vdW-DF2": 1.88}, {"member": "NH₂_Se", "HSE06": 0.87, "r²SCAN+rVV10": 0.69, "rev-vdW-DF2": 0.76}, {"member": "OH_Se", "HSE06": -0.22, "r²SCAN+rVV10": -0.49, "rev-vdW-DF2": -0.52}, {"member": "NH₃_Se", "HSE06": 0.41, "r²SCAN+rVV10": 0.32, "rev-vdW-DF2": 0.37}, {"member": "OH₂_Se", "note": "The defect overlaps its images, so this value depends on the cell's size. In r²SCAN+rVV10 it moves by +0.12 eV from Γ to the zone's boundary. At the charge 0, r²SCAN+rVV10 has another shape or spin than HSE06, and rev-vdW-DF2 starts from that. In that shape the group has parted.", "HSE06": -0.59, "r²SCAN+rVV10": -0.75, "rev-vdW-DF2": -0.73}, {"member": "CN_Se", "HSE06": 3.13, "r²SCAN+rVV10": 2.92, "rev-vdW-DF2": 2.82}, {"member": "CO_Se", "note": "The defect overlaps its images, so this value depends on the cell's size. In r²SCAN+rVV10 it moves by +0.15 eV from Γ to the zone's boundary.", "HSE06": 0.73, "r²SCAN+rVV10": 0.37, "rev-vdW-DF2": 0.24}, {"member": "N₂_Se", "note": "The defect overlaps its images, so this value depends on the cell's size. In r²SCAN+rVV10 it moves by +0.14 eV from Γ to the zone's boundary. At the charge 0 the same atoms were 1.1 eV lower as another defect, in HSE06, which isn't counted.", "HSE06": 3.18, "r²SCAN+rVV10": 2.72, "rev-vdW-DF2": 2.61}, {"member": "NO_Se", "note": "The defect overlaps its images, so this value depends on the cell's size. In r²SCAN+rVV10 it moves by +0.16 eV from Γ to the zone's boundary.", "HSE06": 1.96, "r²SCAN+rVV10": 1.31, "rev-vdW-DF2": 1.17}, {"member": "O₂_Se", "note": "The defect overlaps its images, so this value depends on the cell's size. In r²SCAN+rVV10 it moves by +0.21 eV from Γ to the zone's boundary.", "HSE06": 0.38, "r²SCAN+rVV10": -0.38, "rev-vdW-DF2": -0.57}, {"member": "SH_Se", "HSE06": 0.73, "r²SCAN+rVV10": 0.7, "rev-vdW-DF2": 0.7}], "agreement": {"margin": 0.1, "all methods": {"on_each_member's_sign": {"agree": 13, "disagree": 1}, "on_each_pair's_order": {"agree": 83, "disagree": 1, "too_close_to_tell": 7}}, "r²SCAN+rVV10 against HSE06": {"on_each_member's_sign": {"agree": 13, "disagree": 1}, "on_each_pair's_order": {"agree": 84, "disagree": 0, "too_close_to_tell": 7}, "mean_difference": -0.279, "mean_absolute_difference_as_percent_of_the_mean_size": 18.2, "mean_absolute_difference_in_changes_between_members_as_percent_of_their_mean_size": 16.2}, "rev-vdW-DF2 against HSE06": {"on_each_member's_sign": {"agree": 13, "disagree": 1}, "on_each_pair's_order": {"agree": 83, "disagree": 1, "too_close_to_tell": 7}, "mean_difference": -0.338, "mean_absolute_difference_as_percent_of_the_mean_size": 22.0, "mean_absolute_difference_in_changes_between_members_as_percent_of_their_mean_size": 21.3}}}, {"quantity": "the (+1/0) level, in eV above the middle of each method's own gap", "methods_and_checks": ["Plane-wave DFT, of single defects or pairs in free-standing monolayers, in cells of 72 to 252 sites at Γ, with no spin–orbit coupling. Each charge's lowest shape and spin was searched for, and charged cells are corrected to a lone defect. HSE06, r²SCAN+rVV10 and rev-vdW-DF2 are relaxed on their own lattices. The screened hybrid, whose exact exchange follows the sheet's screening, is a single point on HSE06's structure. X_Y is X on a site of Y, v a vacancy, ad an adatom and i an interstitial. The levels missed their lab check, by about 15% of the gap against 12 that were measured on substrates, and ordered those no better than chance. HSE06's type of doping was right in 24 of 26 cases. No formation energy was checked against a measurement."], "members": [{"member": "CH_Se", "note": "HSE06's gap is 1.98 eV.", "HSE06": -0.96, "screened hybrid": -0.92, "r²SCAN+rVV10": -0.93, "rev-vdW-DF2": -0.81}, {"member": "CH₂_Se", "note": "HSE06's gap is 1.98 eV.", "HSE06": -1.16, "screened hybrid": -1.06, "r²SCAN+rVV10": -1.01, "rev-vdW-DF2": -0.89}, {"member": "NH_Se", "note": "No such level was found in or near the gap."}, {"member": "CH₃_Se", "note": "HSE06's gap is 1.98 eV.", "HSE06": -0.49, "screened hybrid": -0.45, "r²SCAN+rVV10": -0.46, "rev-vdW-DF2": -0.44}, {"member": "NH₂_Se", "note": "HSE06's gap is 1.98 eV.", "HSE06": -0.63, "screened hybrid": -0.58, "r²SCAN+rVV10": -0.57, "rev-vdW-DF2": -0.49}, {"member": "OH_Se", "note": "HSE06's gap is 1.98 eV.", "HSE06": -0.08, "screened hybrid": -0.02, "r²SCAN+rVV10": -0.03, "rev-vdW-DF2": -0.05}, {"member": "NH₃_Se", "note": "HSE06's gap is 1.98 eV.", "HSE06": -0.6, "screened hybrid": -0.55, "r²SCAN+rVV10": -0.52, "rev-vdW-DF2": -0.48}, {"member": "OH₂_Se", "note": "HSE06's gap is 1.98 eV. At the charge 0, r²SCAN+rVV10 has another shape or spin than HSE06, and rev-vdW-DF2 starts from that. In that shape the group has parted.", "HSE06": -0.58, "screened hybrid": -0.51, "r²SCAN+rVV10": -0.55, "rev-vdW-DF2": -0.52}, {"member": "CN_Se", "note": "HSE06's gap is 1.98 eV.", "HSE06": -0.31, "screened hybrid": -0.24, "r²SCAN+rVV10": -0.24, "rev-vdW-DF2": -0.19}, {"member": "CO_Se", "note": "HSE06's gap is 1.98 eV.", "HSE06": -0.77, "screened hybrid": -0.74, "r²SCAN+rVV10": -0.74, "rev-vdW-DF2": -0.63}, {"member": "N₂_Se", "note": "HSE06's gap is 1.98 eV. At the charge +1 the same atoms were 1.0 eV lower as another defect, in HSE06, which isn't counted. At the charge 0 the same atoms were 1.1 eV lower as another defect, in HSE06, which isn't counted.", "HSE06": -0.52, "screened hybrid": -0.47, "r²SCAN+rVV10": -0.46, "rev-vdW-DF2": -0.37}, {"member": "NO_Se", "note": "HSE06's gap is 1.98 eV.", "HSE06": -0.79, "screened hybrid": -0.85, "r²SCAN+rVV10": -0.86, "rev-vdW-DF2": -0.67}, {"member": "O₂_Se", "note": "No such level was found in or near the gap."}, {"member": "SH_Se", "note": "HSE06's gap is 1.98 eV.", "HSE06": -0.02, "screened hybrid": 0.0, "r²SCAN+rVV10": -0.02, "rev-vdW-DF2": 0.02}], "agreement": {"margin": 0.1, "all methods": {"on_each_member's_sign": {"agree": 10, "disagree": 0, "too_close_to_tell": 2}, "on_each_pair's_order": {"agree": 53, "disagree": 0, "too_close_to_tell": 13}}, "screened hybrid against HSE06": {"on_each_member's_sign": {"agree": 10, "disagree": 0, "too_close_to_tell": 2}, "on_each_pair's_order": {"agree": 55, "disagree": 0, "too_close_to_tell": 11}, "mean_difference": 0.0433, "mean_absolute_difference_as_percent_of_the_mean_size": 9.3, "mean_absolute_difference_in_changes_between_members_as_percent_of_their_mean_size": 10.2}, "r²SCAN+rVV10 against HSE06": {"on_each_member's_sign": {"agree": 10, "disagree": 0, "too_close_to_tell": 2}, "on_each_pair's_order": {"agree": 54, "disagree": 0, "too_close_to_tell": 12}, "mean_difference": 0.0433, "mean_absolute_difference_as_percent_of_the_mean_size": 9.6, "mean_absolute_difference_in_changes_between_members_as_percent_of_their_mean_size": 14.4}, "rev-vdW-DF2 against HSE06": {"on_each_member's_sign": {"agree": 10, "disagree": 0, "too_close_to_tell": 2}, "on_each_pair's_order": {"agree": 54, "disagree": 0, "too_close_to_tell": 12}, "mean_difference": 0.116, "mean_absolute_difference_as_percent_of_the_mean_size": 20.1, "mean_absolute_difference_in_changes_between_members_as_percent_of_their_mean_size": 18.7}}}, {"quantity": "the (0/-1) level, in eV above the middle of each method's own gap", "methods_and_checks": ["Plane-wave DFT, of single defects or pairs in free-standing monolayers, in cells of 72 to 252 sites at Γ, with no spin–orbit coupling. Each charge's lowest shape and spin was searched for, and charged cells are corrected to a lone defect. HSE06, r²SCAN+rVV10 and rev-vdW-DF2 are relaxed on their own lattices. The screened hybrid, whose exact exchange follows the sheet's screening, is a single point on HSE06's structure. X_Y is X on a site of Y, v a vacancy, ad an adatom and i an interstitial. The levels missed their lab check, by about 15% of the gap against 12 that were measured on substrates, and ordered those no better than chance. HSE06's type of doping was right in 24 of 26 cases. No formation energy was checked against a measurement."], "members": [{"member": "CH_Se", "note": "HSE06's gap is 1.98 eV.", "HSE06": -0.24, "screened hybrid": -0.14, "r²SCAN+rVV10": -0.1, "rev-vdW-DF2": -0.03}, {"member": "CH₂_Se", "note": "HSE06's gap is 1.98 eV.", "HSE06": 0.31, "screened hybrid": 0.37, "r²SCAN+rVV10": 0.38, "rev-vdW-DF2": 0.43}, {"member": "NH_Se", "note": "No such level was found in or near the gap."}, {"member": "CH₃_Se", "note": "HSE06's gap is 1.98 eV.", "HSE06": 0.25, "screened hybrid": 0.32, "r²SCAN+rVV10": 0.36, "rev-vdW-DF2": 0.43}, {"member": "NH₂_Se", "note": "HSE06's gap is 1.98 eV.", "HSE06": 0.63, "screened hybrid": 0.7, "r²SCAN+rVV10": 0.65, "rev-vdW-DF2": 0.57}, {"member": "OH_Se", "note": "HSE06's gap is 1.98 eV.", "HSE06": 0.61, "screened hybrid": 0.66, "r²SCAN+rVV10": 0.63, "rev-vdW-DF2": 0.57}, {"member": "NH₃_Se", "note": "HSE06's gap is 1.98 eV.", "HSE06": 0.63, "screened hybrid": 0.69, "r²SCAN+rVV10": 0.65, "rev-vdW-DF2": 0.64}, {"member": "OH₂_Se", "note": "HSE06's gap is 1.98 eV. At the charge 0, r²SCAN+rVV10 has another shape or spin than HSE06, and rev-vdW-DF2 starts from that. In that shape the group has parted.", "HSE06": 0.55, "screened hybrid": 0.59, "r²SCAN+rVV10": 0.57, "rev-vdW-DF2": 0.51}, {"member": "CN_Se", "note": "HSE06's gap is 1.98 eV. The defect overlaps its images, so this value depends on the cell's size. In r²SCAN+rVV10 it moves by +0.14 eV from Γ to the zone's boundary. At the charge -1, r²SCAN+rVV10 has another shape or spin than HSE06, and rev-vdW-DF2 starts from that.", "HSE06": 0.81, "screened hybrid": 0.88, "r²SCAN+rVV10": 0.68, "rev-vdW-DF2": 0.59}, {"member": "CO_Se", "note": "HSE06's gap is 1.98 eV.", "HSE06": 0.31, "screened hybrid": 0.38, "r²SCAN+rVV10": 0.39, "rev-vdW-DF2": 0.4}, {"member": "N₂_Se", "note": "HSE06's gap is 1.98 eV. At the charge 0 the same atoms were 1.1 eV lower as another defect, in HSE06, which isn't counted. At the charge -1 the same atoms were 0.6 eV lower as another defect, in r²SCAN+rVV10's rough search, which isn't counted.", "HSE06": 0.49, "screened hybrid": 0.45, "r²SCAN+rVV10": 0.38, "rev-vdW-DF2": 0.35}, {"member": "NO_Se", "note": "HSE06's gap is 1.98 eV. The defect overlaps its images, so this value depends on the cell's size. In r²SCAN+rVV10 it moves by +0.13 eV from Γ to the zone's boundary.", "HSE06": 0.68, "screened hybrid": 0.63, "r²SCAN+rVV10": 0.53, "rev-vdW-DF2": 0.42}, {"member": "O₂_Se", "note": "HSE06's gap is 1.98 eV. At the charge -1 the same atoms were 1.0 eV lower as another defect, in r²SCAN+rVV10's rough search, though against the neutral state the counted one then gained most of that in the main cell.", "HSE06": 1.04, "screened hybrid": 1.09, "r²SCAN+rVV10": 1.07}, {"member": "SH_Se", "note": "HSE06's gap is 1.98 eV.", "HSE06": 0.58, "screened hybrid": 0.56, "r²SCAN+rVV10": 0.5, "rev-vdW-DF2": 0.43}], "agreement": {"margin": 0.1, "all methods": {"on_each_member's_sign": {"agree": 12, "disagree": 0, "too_close_to_tell": 1}, "on_each_pair's_order": {"agree": 42, "disagree": 0, "too_close_to_tell": 36}}, "screened hybrid against HSE06": {"on_each_member's_sign": {"agree": 13, "disagree": 0}, "on_each_pair's_order": {"agree": 56, "disagree": 0, "too_close_to_tell": 22}, "mean_difference": 0.0408, "mean_absolute_difference_as_percent_of_the_mean_size": 10.5, "mean_absolute_difference_in_changes_between_members_as_percent_of_their_mean_size": 14.7}, "r²SCAN+rVV10 against HSE06": {"on_each_member's_sign": {"agree": 12, "disagree": 0, "too_close_to_tell": 1}, "on_each_pair's_order": {"agree": 52, "disagree": 0, "too_close_to_tell": 26}, "mean_difference": 0.00308, "mean_absolute_difference_as_percent_of_the_mean_size": 13.7, "mean_absolute_difference_in_changes_between_members_as_percent_of_their_mean_size": 31.4}, "rev-vdW-DF2 against HSE06": {"on_each_member's_sign": {"agree": 11, "disagree": 0, "too_close_to_tell": 1}, "on_each_pair's_order": {"agree": 30, "disagree": 0, "too_close_to_tell": 36}, "mean_difference": -0.025, "mean_absolute_difference_as_percent_of_the_mean_size": 25.0, "mean_absolute_difference_in_changes_between_members_as_percent_of_their_mean_size": 61.2}}}]}